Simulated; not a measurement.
{"formula": "NiCu", "space_group": "P4/nmm", "property": "core-level shift in X-ray photoemission", "of": {"line": "Ni 2p", "reference": "NiAl, in space group 221"}, "method": {"name": "r²SCAN without spin–orbit coupling, with a core electron lifted to the Fermi level on one atom in a supercell of 64 atoms, and the valence electrons relaxed (ΔSCF). Our own script subtracts the reference crystal's result", "program": "VASP 6.6.1", "known_error": "Our only tests on magnets were ten lines of Fe, Co, Ni, NiO, Co₃Sn₂S₂, CuBi₂O₄ and VN (to which r²SCAN gives moments), of which divalent Cu's lay 1.5 eV below the measured one, and the others from 0.7 below to 0.4 above, while in ionic oxides without moments most lines were about 1 eV too high."}, "notes": ["A positive shift is a higher binding energy than the reference's. The initial-state part is from the level's depth in the ground state, and the screening part is positive where the hole is screened less well than in the reference. Satellites, vibrations and surfaces are left out.", "The level's depth is from the crystal's own cell, and the screening part from two runs of the supercell with the same settings, with the hole and without. There the hole's atom is a species of its own, and the others may have softer PAW files.", "The reference was calculated at its measured structure.", "The remaining notes are on the crystal's structure and ground state.", "r²SCAN can give a metal moments that are too large, or that the real one lacks, and can choose the wrong order."], "caution": "Some of these results are doubtful; see the notes after them.", "values": {"binding_energy_from_the_fermi_level_eV": 852.03, "binding_energy_shift_eV": -0.77, "initial_state_part_eV": -0.05, "screening_part_eV": -0.72, "counted_from": "the Fermi level", "reference_counted_from": "the Fermi level"}, "structure": {"origin_choice": 2, "cell": {"a": 2.489, "c": 7.073}, "sites": [["Ni", "2c", 0.25, 0.25, 0.1176], ["Cu", "2c", 0.25, 0.25, 0.629]], "relaxed_in": "r²SCAN", "starting_structure": "a calculated one from the Alexandria database"}, "ground_state": {"method": "r²SCAN", "program": "our DFT code", "energy_above_hull_meV_per_atom": 30, "magnetic_order": "ferromagnetic", "kind_of_order_is_decided_in_this_method": false}, "notes_on_the_results": {"notes": ["The spins were started in the crystal's ferromagnetic order. The reference, NiAl, is calculated with no moments allowed, so any shift includes what the moments themselves do. The calculated moment on Ni, if it is real, would split the line into a multiplet. That is left out, since the level is averaged over both spins, so a spectrum's tallest peak may lie elsewhere. The hole changes its atom's valence moment from 0.7 to 0.0 μB. A real line then has satellites, and this is the energy of its best screened part.", "The remaining notes are on the crystal's structure and ground state.", "The magnetic order is undecided, since the lowest states are too close to rank with confidence."]}, "run_times": {"this_property": ["VASP, r²SCAN ground state with its core levels, 2 runs: 33 s (2 atoms, 8,788 k-points) and 4.5 min (4 atoms, 4,704 k-points, spin-polarised) on 16 vCPUs.", "VASP, r²SCAN ΔSCF core-level binding energy from a ground state and a core-hole run, 2 runs: 3.7 min (32 atoms, 4×4×4 k-mesh) and 74 min (64 atoms, 75 k-points, spin-polarised) on 16 vCPUs.", "Together these used 22 vCPU-hours.", "Its runs, timed or not, include those on its reference."]}}